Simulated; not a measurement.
{"formula": "Ag2CrO4", "space_group": "Pnma", "property": "the band gap in LAK, TASK, mTASK or HLE17, semilocal stand-ins for a hybrid", "method": {"name": "a meta-GGA made for gaps, starting from the crystal as relaxed in r²SCAN", "program": "VASP 6.6.1", "settings": {"functional": "TASK"}, "run_in": "TASK", "in_general": "Each meta-GGA is self-consistent on the ground state's structure and magnetic order, without spin–orbit coupling. Against measured gaps, our mean signed errors for s–p semiconductors and for insulators over 4.5 eV were: TASK +0.1 and −0.5 eV, mTASK +0.4 and +0.5, LAK −0.2 and −2.4, HLE17 −0.3 and −1.7, and r²SCAN −0.6 and −2.5. All were low for oxides with empty d shells, and TASK averaged −0.7 in oxides and fluorides. VASP gives the levels, and our own scripts find the band edges. Any check in GPAW calls Libxc through a wrapper of our own for LAK and HLE17, and makes some of its PAW files afresh."}, "values": {"band_gap_in_TASK_in_eV": 1.58, "excess_of_the_least_direct_gap_over_the_band_gap_in_TASK_in_eV": 0.11}, "structure": {"cell": {"a": 10.028, "b": 6.942, "c": 5.51}, "sites": [["Ag", "4a", 0, 0, 0], ["Ag", "4c", 0.1355, 0.25, 0.5086], ["Cr", "4c", 0.3176, 0.25, 0.0223], ["O", "4c", 0.1534, 0.25, 0.0782], ["O", "4c", 0.3496, 0.25, 0.729], ["O", "8d", 0.1152, 0.5566, 0.6482]], "relaxed_in": "r²SCAN", "starting_structure": "a measured one from the Crystallography Open Database"}, "notes_on_the_results": {"notes": ["Band gap in TASK, by VASP, on the structure that r²SCAN gave: 1.58 eV, indirect, from Γ to the zone-boundary point k = (0, 0.5, 0.5). The least direct gap is 1.69 eV, at a point near k = (0, 0, 0.24). Here k is in the reciprocal axes of the conventional cell.", "Band gap in r²SCAN itself, by our DFT code in the ground state: 1.49 eV, indirect, from Γ to the zone-boundary point k = (0, 0.5, 0.5)."]}, "run_times": {"this_calculation": ["VASP, TASK ground state and band-edge search (28 atoms, 24 k-points): 48 min on 16 vCPUs (Intel Xeon)."]}}